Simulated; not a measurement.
{"formula": "RbLiZnTe2", "space_group": "I-4m2", "property": "relaxed structure and formation energy", "method": {"name": "r²SCAN+rVV10", "program": "dft"}, "notes": ["A learned potential took the relaxation's first steps, and DFT finished it. No distortion of lower symmetry was looked for, except any that an order of spins or orbitals brings, so the crystal may be unstable against one.", "The values with spin–orbit coupling rest on a further run, with no atom moved. All the others leave it out.", "The hull is built from a list of measured and predicted phases of these elements, in the same method. Most of those were relaxed by a learned potential and then loosely by DFT, which in a few left the potential's cell as it was.", "The formation energy is relative to bcc Rb, bcc Li, hcp Zn and trigonal Te.", "Our list of phases has no other structure of this formula, so none was compared.", "The gap in r²SCAN+rVV10 is typically 20 to 30% too narrow, by our tests.", "With spin–orbit coupling a gap in r²SCAN+rVV10 is usually too narrow, so it needn't be nearer the real one than the gap without."], "values": {"formation_energy_eV_per_atom": -1.015, "energy_above_hull_meV_per_atom": 0, "cohesive_energy_eV_per_atom": 2.84, "band_gap_eV": 2.09, "gap_is_direct": true, "least_direct_gap_eV": 2.09, "density_g_per_cm3": 4.71, "volume_Å3_per_atom": 29.1, "magnetic_order": "none", "formation_energy_with_spin_orbit_eV_per_atom": -1.008, "band_gap_with_spin_orbit_eV": 1.84, "least_direct_gap_with_spin_orbit_eV": 1.84, "dimensions_of_bonding": 3, "is_polar": false, "nearest_neighbours_Å": {"Li–Te": 2.72, "Zn–Te": 2.72, "Rb–Te": 3.79}, "neighbours": {"Rb": "8 Te at 3.79 Å [RbTe₈ cube]", "Li": "4 Te at 2.72 Å and 4 Zn at 3.11 Å [LiTe₄ tetrahedron]", "Zn": "4 Te at 2.72 Å and 4 Li at 3.11 Å [ZnTe₄ tetrahedron]", "Te": "2 Li at 2.72 Å, 2 Zn at 2.72 Å and 4 Rb at 3.79 Å"}, "lowest_mixture_of_other_formulas": [{"formula": "Rb2Zn3Te4", "space_group": "Ibam", "share_of_atoms": 0.45, "formation_energy_eV_per_atom": -0.817, "structure_is_by_analogy": true}, {"formula": "Li2Te", "space_group": "Fm-3m", "share_of_atoms": 0.3, "formation_energy_eV_per_atom": -1.178, "structure_is_from": "the Materials Project"}, {"formula": "Rb2ZnTe2", "space_group": "Ibam", "share_of_atoms": 0.25, "formation_energy_eV_per_atom": -1.038, "structure_is_by_analogy": true}], "energy_above_that_mixture_meV_per_atom": -34}, "structure": {"cell": {"a": 4.4, "c": 15.03}, "sites": [["Rb", "2a", 0, 0, 0], ["Li", "2c", 0, 0.5, 0.25], ["Zn", "2d", 0, 0.5, 0.75], ["Te", "4e", 0, 0, 0.3559]], "relaxed_in": "r²SCAN+rVV10", "before_relaxation": {"source": "a calculated one, made by putting other elements into a structure from the Materials Project or the Crystallography Open Database and relaxing it with the learned potential PET-OMat", "space_group": "I-4m2", "cell": {"a": 4.488, "c": 15.289}, "sites": [["Rb", "2a", 0, 0, 0], ["Li", "2c", 0, 0.5, 0.25], ["Zn", "2d", 0, 0.5, 0.75], ["Te", "4e", 0, 0, 0.3547]]}}, "notes_on_the_results": {"notes": ["Through its 4 Te, Li shares edges with 4 Zn, and corners with 4 Li (Li–Te–Li 108°). Through its 4 Te, Zn shares edges with 4 Li, and corners with 4 Zn (Zn–Te–Zn 108°). That count leaves out Rb.", "The relaxed crystal is itself among the listed phases, one from OQMD.", "No moments survive from a start with parallel spins.", "The band gap is direct, at Γ. The valence bands are as high at a point near k = (0.17, 0, 1), to within 0.01 eV. Here k is in the reciprocal axes of the conventional cell."], "on_the_method": {"known_error": "On compounds with a large volume per atom in our tests, it missed measured formation enthalpies by 0.06 eV per atom and volumes by 1.7% on average. Its competing phases and elements may have used any of our builds. Put on one zero, their energies agreed within 0.13 meV per atom in nine of ten, but about one magnetic run in fifty ended in another state."}}, "run_times": {"relaxation_and_ground_state": ["The learned potential PET-MAD, first guess at the structure, which DFT may not use (5 atoms): 12 s on 4 vCPUs (AMD EPYC).", "r²SCAN+rVV10 single point, 3 runs (5 atoms): from 5 s (288 k-points) to 9 s (75 k-points, spin-polarised) on 4 vCPUs, summing to 19 s.", "r²SCAN+rVV10 relaxation (5 atoms, 75 k-points, 5 steps): 6 s on 4 vCPUs (AMD EPYC).", "r²SCAN+rVV10 single point with band energies, 6 runs (5 atoms, 75 k-points): from 5 s to 6 s (both of those: bands at 6 k-points) on 4 vCPUs, summing to 35 s.", "r²SCAN+rVV10+SOC single point with band energies (5 atoms, 75 k-points, bands at 7 k-points): 8 s on 4 vCPUs (AMD EPYC).", "r²SCAN+rVV10+SOC single point with band energies (5 atoms, 75 k-points, with a search for the band edges over many further k-points): 11 s on 16 vCPUs (Intel Xeon).", "Together these used 8.3 vCPU-minutes."]}}